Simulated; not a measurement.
{"formula": "FeOF", "space_group": "P2_1/c", "property": "effective masses", "method": {"name": "r²SCAN+U without spin–orbit coupling or phonons, as the bare bands' conductivity masses, averaged over each edge's carriers at 300 K", "program": "Our DFT code and BoltzTraP2 26.3.1"}, "notes": ["A carrier's mass is the harmonic mean over directions.", "The distance to the next band is the least at one k-point, among the states within 0.1 eV of the edge.", "The moments are held in their order, which a real crystal may have lost at 300 K. Another order, even of nearly the same energy, can halve or double a heavy mass.", "These masses can depend strongly on the U, and with the same U two codes differed by a quarter in one of our tests. Real carriers in such a crystal may hop as small polarons, which are left out.", "Coordinates of k are in the reciprocal axes of the conventional cell.", "The remaining notes are on the crystal's structure and ground state.", "In our tests on oxides, the gap in r²SCAN with a U missed measured ones by 0.5 eV on average, and was about as often too wide as too narrow.", "r²SCAN+U can choose the wrong magnetic order, or give one to a crystal that really has none."], "caution": "Some of these results are doubtful; see the notes after them.", "structure": {"cell": {"a": 5.578, "b": 4.687, "c": 5.603, "beta": 114.2}, "sites": [["Fe", "4e", 0.2191, 0.0238, 0.2473], ["O", "4e", 0.0999, 0.1964, 0.908], ["F", "4e", 0.4055, 0.693, 0.1038]], "relaxed_in": "r²SCAN+U (U = 2.5 eV on Fe)", "starting_structure": "a calculated one from the Materials Project"}, "values": {"electron_mass_mₑ": 6.1, "electron_masses_by_direction_mₑ": {"at 3° from [101]": 2.5, "at 4° from [10−1]": 15, "along b": 31}, "electron_density_of_states_mass_mₑ": 7.6, "effective_density_of_conduction_states_at_300_K_per_cm3": 5.2e+20, "conduction_bottom_at": "Γ", "distance_to_the_next_conduction_band_of_its_spin_eV": 0.07, "hole_mass_mₑ": 2.4, "hole_masses_by_direction_mₑ": {"at 8° from the normal to the ab plane": 1.2, "along b": 3.3, "at 8° from a": 12}, "hole_density_of_states_mass_mₑ": 4.1, "effective_density_of_valence_states_at_300_K_per_cm3": 2.1e+20, "valence_top_at": "zone-boundary point k = (0, 0.5, 0)", "distance_to_the_next_valence_band_of_its_spin_eV": 0.14}, "ground_state": {"method": "r²SCAN+U", "program": "our DFT code", "energy_above_hull_meV_per_atom": 10, "magnetic_order": "antiferromagnetic"}, "repeats": [{"of": "a calculation of effective masses", "report": ["Carrier masses, on the structure that our DFT code relaxed, by BoltzTraP2 on VASP's bands in r²SCAN+U without spin–orbit coupling, whose gap is 2.69 eV. They are averaged over the carriers in all of a band edge's valleys at 300 K, with one relaxation time. Below, k is in the reciprocal axes of the conventional cell.", "Electrons, whose edge lies at Γ: 2.16 mₑ at 3° from [101], 13.6 at 3° from [10−1] and 25.0 along b, with a harmonic mean of 5.21. Their density-of-states mass, with all bands and valleys, is 6.80 mₑ. At the edge's own wavevector, the next band of its spin lies 0.29 eV higher. Among the states within 0.1 eV of the edge, that vertical distance falls to about 0.13 eV.", "Holes, whose edge lies at the zone-boundary point k = (0, 0.5, 0): 1.24 mₑ at 9° from the normal to the ab plane, 3.43 along b and 13.5 at 9° from a, with a harmonic mean of 2.57. Their density-of-states mass, with all bands and valleys, is 4.19 mₑ. At the edge's own wavevector, the next band of its spin lies 0.34 eV lower. Among the states within 0.1 eV of the edge, that vertical distance falls to about 0.11 eV.", "Each run chooses its own uniform k-mesh, which here has 420 points, so part of any difference from another run may be the mesh's.", "These masses can depend strongly on the U, and with the same U two codes differed by a quarter in one of our tests. Real carriers in such a crystal may hop as small polarons, which are left out."], "run_times": {"this_calculation": ["Our DFT code, r²SCAN+U single point (12 atoms, 64 k-points, spin-polarised): 13 s on 4 vCPUs (AMD EPYC).", "BoltzTraP2, band interpolation and Boltzmann transport (12 atoms, 10 bands, 731 irreducible k-points): 19 s on 4 vCPUs (AMD EPYC)."]}}], "notes_on_the_results": {"notes": ["The remaining notes are on the crystal's structure and ground state.", "Another structure of this formula, one from the Materials Project in space group P4_2/m, lies 8 meV per atom below the crystal."], "on_the_method": {"known_error": "We have no test on magnets or on bands as narrow as its electrons', whose masses depend strongly on the functional and the U, and whose real carriers often hop as small polarons."}}, "run_times": {"this_property": ["Our DFT code, r²SCAN+U single point with band energies, 5 runs (12 atoms, 294 k-points, spin-polarised): from 17 s (bands at 211 k-points) to 25 s (bands at 320 k-points) on 16 vCPUs (AMD EPYC), summing to 1.8 min.", "BoltzTraP2, band interpolation and Boltzmann transport (12 atoms, 12 bands, 734 irreducible k-points): 19 s on 4 vCPUs (AMD EPYC).", "Together these used 30 vCPU-minutes."]}}